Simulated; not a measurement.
{"formula": "Ca2MgZn3Sn4", "space_group": "P-4m2", "property": "orbital make-up of the electronic states", "method": {"name": "r²SCAN, with Löwdin's projections of the states", "program": "our DFT code", "known_error": "In our tests on 61 crystals, our DFT code and VASP agreed within 0.05 eV on a centre and 1 point on a share nine times in ten, but another choice of orbitals often changes a share by 10 to 60% of itself, and typically moves a centre by 0.1 eV, or by 0.3 for an early metal's d and 0.7 for a metal's p."}, "notes": ["Our DFT code projects the states on free atoms' orbitals, made orthogonal by Löwdin's method, and our own script averages over energy, so counts and shares are approximate.", "A shell's centre is the mean energy of the middle 80% of its filled states, over all its element's atoms, and its marks are the means around their 10% and 90% points. Its count includes its share of the bonds, so a formally empty shell has one too.", "In our tests against measurement (in arXiv:1505.05245 and arXiv:2007.11150), r²SCAN put the d states of Zn and Cd 1.6 to 3.2 eV too high.", "Energies are from the Fermi level, and states are counted down to −17 eV. A shell may have gaps between its marks, so its centre is a mean and needn't be a level. Weight in a distant band can pull a mark far out, and the centre too.", "Densities of states are of both spins, and are converged to about 5%, except beside narrow peaks and in dips. Those at the Fermi level are averaged over about 0.1 eV, so beside a steep edge they take in its tail.", "The rest of the states lies in shells that aren't named, such as most elements' outer s, or in no orbital, as between the atoms. Most metals' empty p shells aren't projected on, so their neighbours' counts and shares take in part of that weight.", "The empty d shell of Ca is projected on for the shares, and not for the counts.", "The d shell of Ca is wide enough to take in part of the neighbours' states, so its weight at the Fermi level can be too high.", "These states are calculated without spin–orbit coupling, which would split Sn 5p.", "The remaining notes are on the crystal's structure and ground state.", "r²SCAN puts grey tin, the reference for Sn, about 0.1 eV per atom too far below white tin, the metal (against the real difference in Mehl et al., arXiv:2010.07168). So a metal's formation energy can be about 0.1 eV too high for each Sn atom, as our fit to measured intermetallics also finds, with a wide scatter. That changes its energy above the hull only where elemental Sn is a competing phase."], "values": {"filled_shells": {"Zn 3d": {"electrons_per_atom": 10.0, "centre_eV": -8.03, "lower_mark_eV": -8.4, "upper_mark_eV": -7.7}, "Sn 5s": {"electrons_per_atom": 1.7, "centre_eV": -7.73, "lower_mark_eV": -10.1, "upper_mark_eV": -3.2}, "Sn 5p": {"electrons_per_atom": 3.8, "centre_eV": -2.93, "lower_mark_eV": -6.6, "upper_mark_eV": -0.9}}, "states_at_the_fermi_level_per_eV_per_atom": 0.21, "mean_states_per_eV_per_atom_in_ranges_from_the_fermi_level": {"−1.5 to 0 eV": 0.28, "−0.3 to 0 eV": 0.12, "0 to 0.3 eV": 0.18, "0 to 1.5 eV": 0.4}, "shares_at_the_fermi_level_percent": {"Sn 5p": 57, "Ca 3d": 17, "Sn 5s": 8, "Zn 3d": 1, "the rest": 18}, "states_at_the_fermi_level_per_eV_per_atom_of_its_element": {"Ca 3d": 0.17, "Zn 3d": 0.008, "Sn 5s": 0.041, "Sn 5p": 0.29}}, "structure": {"cell": {"a": 4.563, "c": 11.571}, "sites": [["Ca", "2g", 0, 0.5, 0.2551], ["Mg", "1a", 0, 0, 0], ["Zn", "1b", 0.5, 0.5, 0], ["Zn", "2g", 0, 0.5, 0.6357], ["Sn", "1c", 0.5, 0.5, 0.5], ["Sn", "1d", 0, 0, 0.5], ["Sn", "2g", 0, 0.5, 0.8571]], "relaxed_in": "r²SCAN", "starting_structure": "a calculated one from the Alexandria database"}, "ground_state": {"method": "r²SCAN", "program": "our DFT code", "energy_above_hull_meV_per_atom": 54, "magnetic_order": "none"}, "notes_on_the_results": {"notes": ["Within 1.5 eV of the Fermi level the density of states, per eV and atom and averaged over about 0.1 eV, is highest (0.68) at +1.45 eV. Within 1.5 eV of the Fermi level it is lowest (0.11) at −0.15 eV."]}, "run_times": {"this_property": ["Our DFT code, r²SCAN single point with density of states, 2 runs (10 atoms, 192 k-points, 1,350-point k-mesh for the density of states): 32 to 35 s each on 16 vCPUs (AMD EPYC).", "Of these, the runs added for the analysis of the shells (methods run: r²SCAN) used 8.5 vCPU-minutes.", "Of these, the runs added for the analysis of the Fermi level (methods run: r²SCAN) used 9.3 vCPU-minutes.", "A calculation may also rest on runs that weren't added for it."]}}